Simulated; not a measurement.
{"formula": "SeS", "space_group": "C2", "property": "Seebeck coefficient against doping and temperature", "of": {"carriers": "holes"}, "method": {"name": "Boltzmann equation at a constant relaxation time, on r²SCAN's bands with spin–orbit coupling and without rVV10", "program": "The DFT code and BoltzTraP2 26.3.1", "known_error": "In our only tests with gaps over 1 eV in r²SCAN, on three oxides and TiCoSb, whose gaps reach 2.2 eV, it fell short of all 14 measured coefficients, typically by a third."}, "notes": ["BoltzTraP2 interpolated the bands from 634 k-points that symmetry leaves distinct, and misses further points near the edges by about 1 meV.", "Each mass is that of one parabolic band with as many holes and the same conductivity or Seebeck coefficient.", "The values without an axis are for grains of all orientations side by side. In so low a symmetry the axes are the conductivity's principal ones, which are found anew at each doping and temperature.", "While one sign of carrier conducts, the coefficient depends on how the relaxation time changes with energy, and not on its length. The second set of values has scattering in proportion to the density of states, which in doped crystals missed measurements by more, nearly always falling short, and sometimes had the wrong sign.", "Doping only moves the Fermi level in the static crystal's bands, which is crude at 10²¹ per cm³. Phonon drag and polarons are left out, and whether the crystal can be so doped or so heated isn't calculated.", "The remaining notes are on the crystal's structure and ground state.", "The gap in r²SCAN+rVV10 is typically 20 to 30% too narrow, by our tests."], "caution": "Some of these results are doubtful; see the notes after them.", "values": {"net_doping_per_cm3": [1e+18, 1e+19, 1e+20, 1e+21], "seebeck_coefficient_microvolt_per_K": {"300 K": [584, 387, 200, 68], "600 K": [691, 494, 300, 137], "900 K": [759, 561, 365, 184]}, "seebeck_coefficient_with_scattering_by_density_of_states_microvolt_per_K": {"300 K": [515, 319, 139, 14], "600 K": [612, 414, 220, 54], "900 K": [676, 478, 281, 103]}, "seebeck_coefficient_by_axis_microvolt_per_K": {"best conducting": {"300 K": [584, 387, 200, 65], "600 K": [683, 485, 290, 118], "900 K": [737, 539, 342, 156]}, "second": {"300 K": [601, 404, 215, 84], "600 K": [727, 529, 336, 178], "900 K": [805, 608, 411, 229]}, "third": {"300 K": [566, 369, 180, 55], "600 K": [680, 482, 290, 152], "900 K": [775, 578, 383, 217]}}, "conductivity_over_relaxation_time_1e18_per_ohm_m_s": {"300 K": [0.026, 0.26, 2.5, 19], "600 K": [0.021, 0.2, 2.0, 16], "900 K": [0.016, 0.16, 1.5, 13]}, "conductivity_over_relaxation_time_by_axis_1e18_per_ohm_m_s": {"best conducting": {"300 K": [0.053, 0.53, 5.1, 39], "600 K": [0.041, 0.41, 4.0, 31], "900 K": [0.029, 0.29, 2.9, 24]}, "second": {"300 K": [0.013, 0.13, 1.3, 12], "600 K": [0.012, 0.12, 1.2, 11], "900 K": [0.011, 0.11, 1.1, 11]}, "third": {"300 K": [0.012, 0.12, 1.1, 5.9], "600 K": [0.0081, 0.081, 0.78, 5.7], "900 K": [0.0063, 0.063, 0.62, 5.4]}}, "undoped_seebeck_coefficient_microvolt_per_K": {"900 K": -276}, "undoped_seebeck_coefficient_with_scattering_by_density_of_states_microvolt_per_K": {"900 K": -292}, "undoped_seebeck_coefficient_by_axis_microvolt_per_K": {"best conducting": {"900 K": -641}, "second": {"900 K": 291}, "third": {"900 K": -487}}, "undoped_conductivity_over_relaxation_time_1e18_per_ohm_m_s": {"900 K": 0.00035}, "undoped_conductivity_over_relaxation_time_by_axis_1e18_per_ohm_m_s": {"best conducting": {"900 K": 0.00048}, "second": {"900 K": 0.00038}, "third": {"900 K": 0.00018}}, "undoped_carriers_of_each_sign_per_cm3": {"900 K": 8500000000000000.0}, "fermi_level_below_the_valence_band_top_eV": {"300 K": [-0.11, -0.05, 0.02, 0.15], "600 K": [-0.28, -0.16, -0.04, 0.12], "900 K": [-0.49, -0.31, -0.13, 0.07]}, "conductivity_mass_in_electron_masses": {"300 K": [1.1, 1.1, 1.1, 1.5], "600 K": [1.4, 1.4, 1.4, 1.8], "900 K": [1.8, 1.8, 1.8, 2.1]}, "seebeck_mass_in_electron_masses": {"300 K": [2.0, 2.0, 2.1, 2.3], "600 K": [2.3, 2.3, 2.4, 2.7], "900 K": [2.6, 2.6, 2.6, 2.8]}, "highest_power_factor_over_relaxation_time_1e10_W_per_m_K2_s": {"300 K": 11, "600 K": 30, "900 K": 45}, "doping_at_that_power_factor_per_cm3": {"300 K": 3e+20, "600 K": 1e+21, "900 K": 1e+21}, "seebeck_coefficient_at_that_power_factor_microvolt_per_K": {"300 K": 134, "600 K": 137, "900 K": 184}, "gap_of_these_bands_eV": 1.71}, "structure": {"cell": {"a": 5.407, "b": 8.288, "c": 4.858, "beta": 94.71}, "sites": [["Se", "4c", 0.1917, 0, 0.4232], ["S", "4c", 0.171, 0.7974, 0.0883]], "relaxed_in": "r²SCAN+rVV10", "starting_structure": "a calculated one from the Alexandria database"}, "ground_state": {"method": "r²SCAN+rVV10", "program": "dft", "energy_above_hull_meV_per_atom": 46, "magnetic_order": "none"}, "notes_on_the_results": {"notes": ["The bands have a gap of 1.71 eV, against a gap of 1.74 eV without spin–orbit coupling.", "Within 0.3 eV of their top, the valence bands have maxima at a point near k = (0.45, 0, 0.04) (2 valleys) and at the zone-boundary point k = (0, 1, 0.5) (one valley, 0.20 eV lower). Here k is in the reciprocal axes of the conventional cell. Valleys with a barrier of under 15 meV between them count as one.", "The undoped values hang on the gap, and the coefficient above all on the assumption that electrons and holes have the same relaxation time. At 900 K they hold only for a perfect crystal, since a real one's defects can outnumber so few carriers. At 900 K the coefficient can be tens of μV/K off, since the sums count no state over 18 kT from the Fermi level. At 300 and 600 K the gap is too wide for the sums to give them.", "The highest power factor is sought among the dopings of 10¹⁷ to 10²¹ per cm³ that give the coefficient the carriers' own sign, and leave the Fermi level within 0.5 eV of the gap. At 600 and 900 K it is still rising at one of those limits."]}, "run_times": {"this_property": ["r²SCAN single point, 2 runs (4 atoms): 8 s (96 k-points) and 10 s (360 k-points) on 4 vCPUs (AMD EPYC).", "r²SCAN single point with band energies, 4 runs (4 atoms, 96 k-points): from 8 s (bands at 25 k-points) to 17 s (bands at 178 k-points) on 4 vCPUs (AMD EPYC), summing to 45 s.", "r²SCAN+SOC single point with band energies, 3 runs (4 atoms, 96 k-points): from 14 s (bands at 109 k-points) to 18 s (bands at 293 k-points) on 16 vCPUs (AMD EPYC), summing to 48 s.", "BoltzTraP2, band interpolation and Boltzmann transport (4 atoms, 12 bands, 634 irreducible k-points): 15 s on 4 vCPUs (AMD EPYC).", "BoltzTraP2, band interpolation and search for valleys (4 atoms, 12 bands, 634 irreducible k-points): 10 s on 4 vCPUs (AMD EPYC).", "Together these used 19 vCPU-minutes."]}}